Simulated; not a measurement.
{"formula": "Cr3Rh4Ir", "space_group": "I4/mmm", "property": "magnetic ground state among collinear orders", "method": {"name": "r²SCAN", "program": "dft", "known_error": "On metals of V to Ni other than oxides and halides in our tests, it told rightly whether a magnet has a net moment or is an antiferromagnet in 82 of 96, made strong magnets' net moments 14% too large on average, and gave moments to 13 of 22 that have no magnetic order. Its competing phases and elements may have used any of our builds. Put on one zero, their energies agreed within 0.13 meV per atom in nine of ten, but about one magnetic run in fifty ended in another state."}, "notes": ["The moments are spins alone, and a site's is that within a sphere whose radius is about 0.4 of its atom's shortest bond.", "A label such as Cr1 counts that element's sites, in the structure's order.", "The values with spin–orbit coupling rest on a further run, with no atom moved and the spins started along c. All the others leave it out.", "r²SCAN puts the magnetic metals Cr, Fe and Co too low in energy beside many of their compounds, so one that has been made can seem unstable, most of all where that element is among its competing phases.", "Plain r²SCAN's moments in the antiferromagnetic metals that we tested were about right where the measured ones are large, but 1 to 2 μB too high where those are about 2 μB or less. Plain r²SCAN also gives moments, small or large, to many metals that have no magnetic order.", "r²SCAN's large moments on Cr made several metals' volumes over 5% too large in our tests."], "caution": "Some of these results are doubtful; see the notes after them.", "structure": {"cell": {"a": 3.796, "c": 15.105}, "sites": [["Cr", "2a", 0, 0, 0], ["Cr", "4e", 0, 0, 0.2479], ["Rh", "8g", 0, 0.5, 0.125], ["Ir", "2b", 0, 0, 0.5]], "relaxed_in": "r²SCAN", "starting_structure": "a calculated one from the Alexandria database"}, "values": {"magnetic_order": "antiferromagnetic", "kind_of_order_is_decided_in_this_method": true, "net_moment_μB_per_formula_unit": 0.0, "site_moments_μB": {"Cr1": [2.65, -2.65], "Cr2": [2.84, -2.84], "Rh": [0.22, -0.22], "Ir": [0.53, -0.53]}, "with_spin_orbit": {"sizes_of_spin_moments_μB": {"Cr": {"from": 2.63, "to": 2.83}, "Rh": 0.21, "Ir": 0.51}}, "without_it_on_the_same_k_points": {"sizes_of_spin_moments_μB": {"Cr": {"from": 2.64, "to": 2.83}, "Rh": 0.22, "Ir": 0.52}}, "list_of_orders": [{"order": "the ground state's order (spins opposed in all of the Cr2–Cr2 pairs at 2.72 Å, none of the Cr1–Cr2 pairs at 3.66 Å and none of the Cr1–Cr1 pairs at 3.84 Å)", "energy_meV_per_magnetic_atom": -239}, {"order": "spins opposed in all of the Cr2–Cr2 pairs at 2.72 Å, half of the Cr1–Cr2 pairs at 3.66 Å and none of the Cr1–Cr1 pairs at 3.84 Å", "energy_meV_per_magnetic_atom": -181}, {"order": "spins opposed in half of the Cr2–Cr2 pairs at 2.72 Å, all of the Cr1–Cr2 pairs at 3.66 Å and all of the Cr1–Cr1 pairs at 3.84 Å", "energy_meV_per_magnetic_atom": -149}, {"order": "parallel spins", "energy_meV_per_magnetic_atom": 0}]}, "ground_state": {"method": "r²SCAN", "program": "dft", "energy_above_hull_meV_per_atom": 7}, "notes_on_the_results": {"notes": ["By their coarse meshes of k-points, the list's energies can be several meV off.", "Spins are opposed in all of the Cr2–Cr2 pairs at 2.69 Å and in none of the Cr1–Cr2 pairs at 3.74 Å. The spins form alternating (100) layers, 1.9 Å apart.", "This is the lowest state found from 11 collinear starts. The list's distances and energies, per Cr, are from rougher runs with fewer k-points, on the structure relaxed from parallel spins. With the two compared states relaxed and with the full k-points, this state lies 266 meV per Cr below parallel spins. The list leaves out further states, from −118 up."]}}